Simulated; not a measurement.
{"step": "Si2H6* → SiH3SiH2* + H*", "face": "TiSi(210)", "about": "Part of a network of reactions for the thermal atomic layer deposition of TiSi on itself. The slab was cut from the crystal at rev-vdW-DF2's lattice (a = 6.520, b = 3.632, c = 4.994 Å), and is 8.2 Å thick, with its lowest 56% of atoms held and Si outermost. In rev-vdW-DF2 it had the lowest surface energy of 38 endings of 9 low-index faces that aren't polar, each in its smallest cell, at chemical potentials midway between those of the film's equilibria with its two neighbouring solids. In rev-vdW-DF2's tests of this slab with Cl, CO and an adatom, a finer k-mesh than the energies' moved an energy of adsorption by up to 0.005 eV (0.3%), a wider cell (where the site was the same) by 0.006 eV (0.4%), and more held layers by 0.03 eV (1.6%), where the percentages are of those energies' mean size.", "method": "Plane-wave PAW DFT in our DFT code. rev-vdW-DF2 made the structures and vibrations, from starts that learned potentials proposed, and r²SCAN+rVV10, optB88-vdW and RPBE are single points on those structures. optB88-vdW is close kin to rev-vdW-DF2, so their agreement shows little, and RPBE has no dispersion, so it binds large fragments too weakly. A star marks what is adsorbed. Each fragment is alone in its cell on a clean face, where a film that grows is crowded and rough. Energies are electronic, with no zero-point energy unless they say so. The slab is Ti32Si32, with its lowest 36 atoms held, in a cell of 0.97 nm² by 25 Å, with a dipole correction. Its k-mesh is 2×2 shifted for structures and 3×3 shifted for energies, which are extrapolated from a Gaussian smearing of 0.2 eV. Each energy had a search for lower electronic states. rev-vdW-DF2's also tested for a magnet, and the other methods have spin only where it found one. Wavenumbers are with the slab held still, so by the reduced mass the stretch of a bond to one of its atoms is too low, by up to about half where that atom is much the lighter. Reactants and products are each at their lowest found, and apart, from runs that aren't among those timed here. For a metal complex that any cycle doses, a whole silane, H2, O2, O3 and N2O, that is only among the forms in which it lands from the gas. Free molecules and solids were relaxed in rev-vdW-DF2 too, in cells and meshes of their own, and each method has one cutoff for them and the slab. Atoms count as bonded within 1.22 times the sum of their covalent radii plus 0.1 Å, and hollows of different stacking aren't told apart.", "search": "The learned potential PET-MAD began 18 scans and 40 guesses with the bonds half made, and refined the lowest, which it also tried at 24 other places. Another learned potential climbed from 32 copies of the lowest tops. A second search began from a low pose of Si2H6* that DFT had relaxed, and DFT also tried pulling that apart. DFT tried 5 of the lowest paths, and a lower one may exist. Moves between sites and conformers are taken to be faster than the step. One calculator jumped between all these structures, which is the likely cause of any warning on its trajectory's energy.", "known_errors": ["Against 15 barriers of small molecules on Ru, Rh, Ir and NiAl, derived from measurements (three are those of functionals that match molecular beams, one of them RPBE), the mean absolute error was 0.41 eV (46% of the mean size) in rev-vdW-DF2, 0.50 (55%) in r²SCAN+rVV10, 0.35 (39%) in optB88-vdW and 0.16 (18%) in RPBE. On average rev-vdW-DF2 put the 7 from the gas 0.56 eV (77%) too low, the 5 splittings on the surface 0.29 eV (31%) too low and the 3 recombinations 0.28 eV (22%) too high. In rev-vdW-DF2, 29 differences between them of over 0.2 eV (0.87 on average) were 58% off, and 86% had the right sign. So rev-vdW-DF2 missed our pass mark (0.2 eV and 25%, with differences under 50% off and 85% right in sign). RPBE met it. Trends between faces are barely tested. No measured case had a halogen, a precursor or a large ligand, or was on Mo or a silicide.", "A random 162 steps were searched again on PET-MAD alone, about three times as hard and from another seed. In rev-vdW-DF2 its top was over 0.1 eV lower (about 14% of a typical barrier) in 24, and that much higher in 11. Only 10 of the lower ones were converged saddles that lead to the products, and those were at most 0.5 eV lower.", "As a test of the program alone, VASP made r²SCAN+rVV10 single points on the same structures for 1099 steps of smaller fragments without spin. Its barriers differed from our DFT code's by a mean 0.004 eV (0.6% of their mean size), and by at most 0.03."], "outcome": "On the lowest proposed path DFT found no saddle, and its start relaxed straight to the products. The top is no stationary point: DFT relaxed it with its reacting coordinates held where PET-MAD's path was highest, and with springs on any other bond within the adsorbate that was about to part.", "top_above_the_reactants_eV": {"r²SCAN+rVV10": 0.34, "optB88-vdW": 0.4, "RPBE": 0.41}, "top_above_the_free_molecule_eV": {"r²SCAN+rVV10": -1.65, "optB88-vdW": -1.36, "RPBE": -0.44, "signs": "agree"}, "rates": {"about": "By transition-state theory, at kT/h over the highest in free energy of the top and the two sides, with no tunnelling, diffusion or count of equivalent paths. Where two fragments meet, a constant is per site, and is to be multiplied by both coverages. The adsorbate's atoms vibrate harmonically on a rigid slab, with imaginary modes and those under 50 cm⁻¹ raised to that, which understates the entropy of what is loosely bound.", "°C": [200, 300, 400], "forward": {"rev-vdW-DF2_zero_point_change_to_the_top_eV": -0.09, "rev-vdW-DF2_prefactor_over_the_top_at_300_°C_per_s": "5.2e+12", "log10_rate_constant_per_s": {"rev-vdW-DF2": [10.2, 10.7, 11.0], "r²SCAN+rVV10": [10.0, 10.5, 10.9], "optB88-vdW": [9.3, 10.0, 10.4], "RPBE": [9.3, 9.9, 10.4], "range": [0.9, 0.8, 0.6], "range_without_RPBE": [0.9, 0.7, 0.6]}}, "backward": {"rev-vdW-DF2_zero_point_change_to_the_top_eV": -0.04, "rev-vdW-DF2_prefactor_over_the_top_at_300_°C_per_s": "1.1e+13", "log10_rate_constant_per_s": {"rev-vdW-DF2": [6.7, 7.9, 8.7], "r²SCAN+rVV10": [6.0, 7.2, 8.2], "optB88-vdW": [6.5, 7.7, 8.5], "RPBE": [6.7, 7.9, 8.7], "range": [0.7, 0.7, 0.5], "range_without_RPBE": [0.7, 0.7, 0.5]}}, "from_the_gas": {"about": "Of an ideal gas that is trapped at every collision, and then either leaves or takes this step, on 15 sites a nm².", "collisions_per_site_and_s_at_10_Pa": [10000.0, 9300.0, 8600.0], "log10_chance_per_collision": {"rev-vdW-DF2": [0.0, 0.0, 0.0], "r²SCAN+rVV10": [0.0, 0.0, 0.0], "optB88-vdW": [0.0, 0.0, 0.0], "RPBE": [-0.4, -1.0, -1.5], "range": [0.4, 1.0, 1.5], "range_without_RPBE": [0.0, 0.0, 0.0]}}}, "in_rev-vdW-DF2": {"apart": {"Si2H6*": "Si to 1 Si and 2 Ti; H to 1 Ti (×2); Si to 2 Ti", "H*": "H to 1 Si and 2 Ti", "SiH3SiH2*": "Si to 1 Si and 2 Ti (×2); H to 1 Ti (×2)"}, "along_the_path": {"top": {"eV_against_the_top_on_the_structures_mesh": 0.0, "parting_Si5–H8_Å": 1.84, "bonded": "Si to 1 Si and 2 Ti (×2); H to 1 Ti (×3)"}, "after": {"eV_against_the_top_on_the_structures_mesh": -0.29, "parting_Si5–H8_Å": 2.79, "bonded": "Si to 1 Si and 2 Ti (×2); H to 1 Ti (×2); H to 2 Ti"}}, "at_the_top": {"bonds_to_the_slab_Å": {"Si1–Ti(s)": [2.61, 2.77], "Si1–Si(s)": [2.92], "H2–Ti(s)": [1.9], "Si5–Si(s)": [2.43], "Si5–Ti(s)": [2.47, 2.57], "H6–Ti(s)": [1.9], "H8–Ti(s)": [1.86]}, "own_bonds_Å": {"Si1–H2": 1.59, "Si1–H3": 1.51, "Si1–H4": 1.5, "Si1–Si5": 2.77, "Si5–H7": 1.49, "Si5–H8": 1.84}, "bader_charge_e": -0.95, "bader_charges_e": {"Si1": 1.58, "H2": -0.65, "H3": -0.64, "H4": -0.64, "Si5": 1.09, "H6": -0.64, "H7": -0.61, "H8": -0.44}, "work_function_eV": {"clean": 4.59, "with_it": 4.59}, "d_band_centre_of_the_bonded_atoms_when_clean_eV": 1.03, "largest_move_of_a_slab_atom_Å": 0.23, "wavenumbers_cm-1": "317i 126 178 198 246 265 329 423 426 501 518 608 656 679 760 911 1277 1313 1330 1484 1594 2062 2089 2131", "structure_Å": "Si1 0.00 0.00 1.64; H2 0.84 1.35 1.49; H3 1.01 -0.86 2.36; H4 -0.98 0.43 2.70; Si5 -1.34 -2.41 1.40; H6 -2.21 -3.78 1.43; H7 -1.22 -2.28 2.88; H8 -2.38 -0.99 0.87; Ti(s) -1.27 -0.99 -0.62; Ti(s) 0.80 1.41 -0.41; Si(s) -1.89 1.46 -0.03; Ti(s) -1.88 -4.15 -0.41; Si(s) 0.53 -3.17 0.05"}}, "notes": ["Another path has a saddle in rev-vdW-DF2, at +0.19 eV from this top."], "run_times": ["a search for a fragment's poses with the learned potential PET-MAD (72 atoms): 261 s on 16 vCPUs (Intel Xeon).", "a search for a step's saddles with the learned potential PET-MAD, 2 runs (72 atoms): 444 to 456 s each on 16 vCPUs (AMD EPYC, Intel Xeon).", "rev-vdW-DF2 search for a saddle and its ends in our DFT code, with the learned potential PET-MAD choosing the steps, 3 runs (72 atoms): 322 to 1,137 s each on 16 vCPUs (AMD EPYC, Intel Xeon).", "rev-vdW-DF2 relaxation of a slab in our DFT code (64 atoms): 52 s on 16 vCPUs (Intel Xeon).", "rev-vdW-DF2 single point on a slab in our DFT code, with a search for lower electronic states, 3 runs (64 to 72 atoms): 60 to 289 s each on 16 vCPUs (AMD EPYC, Intel Xeon).", "r²SCAN+rVV10 single point on a slab in our DFT code, with a search for lower electronic states, 2 runs (64 to 72 atoms): 103 to 346 s each on 16 vCPUs (AMD EPYC, Intel Xeon).", "optB88-vdW single point on a slab in our DFT code, with a search for lower electronic states, 2 runs (64 to 72 atoms): 42 to 72 s each on 16 vCPUs (AMD EPYC, Intel Xeon).", "RPBE single point on a slab in our DFT code, with a search for lower electronic states, 2 runs (64 to 72 atoms): 32 to 42 s each on 16 vCPUs (Intel Xeon).", "searches for saddles and their ends with a learned potential, and not DFT (72 atoms): 31 s on one shared H100.", "rev-vdW-DF2 force constants of an adsorbate by finite differences in our DFT code, 2 runs (72 atoms): 172 to 374 s each on 16 vCPUs (AMD EPYC, Intel Xeon)."]}